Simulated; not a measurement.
{"formula": "Mg2GeO4", "space_group": "Pnma", "property": "point defect", "of": {"defect": "Sb on Ge's site"}, "method": {"name": "HSE06 supercell at one k-point, with the atoms held where r²SCAN left them after a search in PBEsol, and corrected for its size", "program": "VASP 6.6.1, with our DFT code for the band gap and the permittivities, and pydefect 0.10.1 for the correction", "known_error": "Twenty donors' levels were 0.13 eV from measured ones on average, but the eight deeper than 0.1 eV were 0.3 off and the worst 1.2."}, "notes": ["Charges from +1 to −1 were calculated, in a supercell of 112 atoms whose images lie 11.5 Å apart. There, at one mean-value k-point, away from Γ, VASP relaxed nine defect structures with PBEsol, and then, with r²SCAN, the best at each charge that the defect held. A relaxation stops, often at its first step in the second functional, once it is predicted to gain under 4 meV more in the first or 8 meV in the second, and that gain is counted. One that runs out of steps may have up to 50 meV left. The size correction (after Kumagai and Oba) uses a static permittivity of 7.4 to 7.7 by axis.", "Only the nearest neighbours are listed, so longer bonds may be left out.", "The remaining notes are on the crystal's structure and ground state.", "A real form can lie above another if it is made at high pressure or temperature. DFT can also misrank two forms, as r²SCAN puts rutile above anatase, and hcp Co above bcc.", "The gap in r²SCAN is typically 20 to 30% too narrow, by our tests."], "caution": "Some of these results are doubtful; see the notes after them.", "values": {"host_band_gap_eV": 5.47, "stable_charges": [1, 0, -1], "transition_levels": [{"charges": "+1/0", "above_valence_band_eV": 3.62, "below_conduction_band_eV": 1.85}, {"charges": "0/-1", "above_valence_band_eV": 4.35, "below_conduction_band_eV": 1.12}]}, "structure": {"cell": {"a": 10.292, "b": 6.023, "c": 4.913}, "sites": [["Mg", "4a", 0, 0, 0], ["Mg", "4c", 0.2243, 0.25, 0.4928], ["Ge", "4c", 0.4053, 0.25, 0.9356], ["O", "4c", 0.06, 0.25, 0.7292], ["O", "4c", 0.4082, 0.25, 0.2883], ["O", "8d", 0.1647, 0.521, 0.2661]], "relaxed_in": "r²SCAN", "starting_structure": "a calculated one from the Materials Project"}, "ground_state": {"method": "r²SCAN", "program": "our DFT code", "energy_above_hull_meV_per_atom": 18, "magnetic_order": "none"}, "notes_on_the_results": {"notes": ["VASP then ran HSE06 on three of the defect's structures and on the perfect cell, with the atoms held. Those are the states that were stable in r²SCAN or might become so, and the hybrid hasn't tested any other charge. The valence-band top is the perfect cell's highest level, moved by r²SCAN's step from its k-point to the true top, and the gap of 5.5 eV is HSE06's by our DFT code.", "As the Fermi level rises through the gap, the defect's charge goes from +1 to 0, then −1. (+1/0) lies 3.62 eV above the valence-band top and 1.85 eV below the conduction-band bottom. (0/−1) lies 4.35 eV above the valence-band top and 1.12 eV below the conduction-band bottom.", "Counting from the valence-band top, the study from r²SCAN's energies, in the same gap, has (+1/0) at 3.54 eV; (0/−1) at 4.36 eV.", "At a charge of +1, it has 4 O at 1.86 to 1.91 Å, where Ge had 4 O at 1.73 to 1.79 Å. At a charge of 0, with one unpaired electron and 91% of the atoms' spin on one Sb and three O, it has 4 O at 1.96 to 1.99 Å, where Ge had 4 O at 1.73 to 1.79 Å, and lies 0.4 Å off the site. At a charge of −1, it has 4 O at 2.03 to 2.09 Å, where Ge had 4 O at 1.73 to 1.79 Å, and lies 0.6 Å off the site.", "HSE06 often makes so wide a gap too narrow, by a few tenths of an eV or, in the widest, by over 2 eV, so levels may lie further from one edge or both than is given, and one just inside the true gap may be missed.", "The remaining notes are on the crystal's structure and ground state.", "The crystal lies 18 meV per atom above another structure of this formula, a measured one (COD 9010486) in space group Fd-3m."]}, "run_times": {"this_property": ["Our DFT code, r²SCAN single point (28 atoms, 36 k-points): 12 s on 4 vCPUs (AMD EPYC).", "Our DFT code, HSE06 single point (28 atoms, 16 k-points): 42 s on 16 vCPUs (AMD EPYC).", "Our DFT code, r²SCAN single point with band energies (28 atoms, 64 k-points, bands at 4 k-points): 22 s on 4 vCPUs (AMD EPYC).", "Our DFT code, r²SCAN DFPT Γ-point phonons, permittivity and Born charges with their ground state (28 atoms, 36 k-points, further k-points of its own for the field's response): 74 s on 16 vCPUs (AMD EPYC).", "pydefect, finite-size charge corrections, 10 runs: 2 to 3 s each on 4 vCPUs (AMD EPYC), summing to 26 s.", "Its runs, timed or not, include those on the perfect crystal, and the semilocal search for the defect's structures."]}}